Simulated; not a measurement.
{"formula": "ZrMn2Ni9", "space_group": "P4/mmm", "property": "optical response and colour of a metal", "method": {"name": "r²SCAN", "program": "dft", "known_error": "In our tests on 21 metals, its reflectance near 633 nm missed the measured one by 4 percentage points in the median, but by 19 to 28 in copper, TiN and AuAl₂, and in an earlier test by 38 in VN."}, "notes": ["The spectrum is that of independent particles, without local fields or spin–orbit coupling. The free electrons' damping isn't calculated, but taken as 0.1 eV. The transitions between bands are smeared by 0.1 eV, and their lifetimes, which would smooth peaks and dips, are left out.", "A reflectance is a flat surface's at normal incidence, and the colour is that of its mirror reflection in daylight. They and ε are means over polarisations. The film is free-standing and has that mean ε, and the sunlight is AM1.5G. The sphere is far smaller than the wavelength, and a value for a range is a mean over photon energy. The dip is the lowest clear local minimum from 390 to 750 nm, and its place is only rough.", "These are the figures of the magnetic order that is given, and can change much with that order. The plasma energy and colour can be far off if the moments are false.", "The lowest plasmon is taken as the first energy at which ε₁ rises through zero with an ε₂ under 2, or under 5 if that zero is sharp. The strongest peak of energy loss can lie far higher. Over 8 eV ε₁ often grazes zero, so the plasmon can be many eV wide, and another zero could have counted. Its energy hasn't been tested against measurement.", "The remaining notes are on the crystal's structure and ground state.", "r²SCAN can give a metal moments that are too large, or that the real one lacks, and can choose the wrong order."], "structure": {"cell": {"a": 3.622, "c": 10.771}, "sites": [["Zr", "1a", 0, 0, 0], ["Mn", "2g", 0, 0, 0.3406], ["Ni", "1c", 0.5, 0.5, 0], ["Ni", "2e", 0, 0.5, 0.5], ["Ni", "2h", 0.5, 0.5, 0.3375], ["Ni", "4i", 0, 0.5, 0.1776]], "relaxed_in": "r²SCAN", "starting_structure": "a calculated one from the Alexandria database"}, "values": {"unscreened_plasma_energy_of_free_electrons_eV": 3.7, "least_unscreened_plasma_energy_over_polarisations_eV": 3.0, "polarisation_of_plasmon_and_onset": "across c", "lowest_plasmon_eV": 12.42, "interband_onset_eV": null, "reflectance_percent": {"450 nm": 58, "550 nm": 61, "633 nm": 59, "650 nm": 57}, "permittivity_at_633_nm": {"ε1": 6.9, "ε2": 33}, "dip_in_reflectance": {"wavelength_nm": 720, "reflectance_percent": 55}, "interband_ε2": {"0.5 eV": 63, "0.75 eV": 46, "1 eV": 52, "1.25 eV": 33, "1.5 eV": 26, "2 eV": 34, "3 eV": 21, "5 eV": 7.4}, "colour_CIELAB": {"L*": 82, "a*": -1, "b*": 1, "C*": 2}, "sunlight_absorbed_by_an_opaque_piece_percent": 39, "daylight_through_a_10_nm_film_percent": 14, "width_of_hyperbolic_range_eV": 0.0, "absorption_of_a_small_sphere_in_water_um2_per_um3": {"400 to 700 nm": 10, "700 to 1350 nm": 4.4}, "mean_interband_ε2_from_800_to_2500_nm": 42}, "ground_state": {"method": "r²SCAN", "program": "dft", "energy_above_hull_meV_per_atom": 37, "magnetic_order": "ferromagnetic"}, "notes_on_the_results": {"notes": ["The free electrons' plasma energy is 3.70 eV (4.0 across c and 3.0 along c). The plasmon is given for light polarised across c, where the crystal conducts best. That polarisation's ε₁ first rises through zero at 0.69 eV, but with an ε₂ of 43 that is too damped to count as a plasmon. The lowest zero that is sharp, or has little loss, is the plasmon at 12.42 eV.", "Up to 8 eV, the mean ε₂ of the transitions between bands has a local peak of 34 at 2.0 eV. For light polarised across c, the ε₂ of the transitions between bands is already over 1 at 0.3 eV, the lowest energy that is looked at, so no onset is given. A clear window, in which it stays under 1 just above the plasmon, is looked for only where the plasmon lies under 5 eV.", "The absorption of a small sphere of it in water has no strong, clear peak between 0.5 and 5 eV, but rises to 72 μm² per μm³ by 5 eV. The sphere's plasmon needs ε₁ near −3.5 and a small ε₂.", "From 1.37 eV to 1.46 eV, ε₁ is negative for one polarisation and positive for another, and that is the widest of several such stretches. But to count as hyperbolic it has to be larger in size than ε₂ in both, and no such range is 0.05 eV wide. Within that stretch it comes nearest at 1.39 eV, where ε is −1.2 + 30i across c and 1.1 + 26i along c."]}, "run_times": {"this_property": ["r²SCAN single point with independent-particle optics (12 atoms, 784 k-points, 196-point k-mesh for the optics, 215 bands, k·p interpolation between the k-points, spin-polarised): 78 s on 16 vCPUs (AMD EPYC)."]}}